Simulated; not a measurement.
{"what": "Modifying a surface, as before an etch: OH replaced by F, on hydroxylated monoclinic HfO₂(-111), with 2.3 terminal OH and 2.3 bridging OH per nm²", "coverage": "1 exchange in the cell, which is 0.8 per nm², or 1/3 for each (1×1) cell of the unreconstructed face", "series": "The coverage changes, through 1, 2, 4 and 6 in the cell.", "method": "Plane-wave PAW DFT in our DFT code, with a smooth cutoff centred on 570 eV, a Γ-centred 2×2 mesh, a dipole correction, and Gaussian smearing of 0.02 eV, extrapolated to zero. Slabs and gases were relaxed in r²SCAN+rVV10. RPBE, rev-vdW-DF2 and HSE06 are single points on the r²SCAN+rVV10 structures and lattice, and of those only rev-vdW-DF2 has dispersion. The cell keeps the untreated lattice, so a modified layer can be strained. Energies have no zero-point, thermal or spin–orbit terms, and none is a barrier. Each slab's energy had a search for lower electronic states, spin-polarised ones included (a lighter one in HSE06). Each gas is the lowest of a few shapes, in each functional's own lowest spin, which needn't be the measured ground state.", "starting_surface": "Hf₃₆H₁₂O₇₈, over 131.0 Å². The slab was cut from the bulk crystal, with 3 trilayers, of which the lowest is held. Water was split on it, at places that were sought with the learned potential PET-MAD and ranked in r²SCAN+rVV10. Its back has the same ending, which is held too. A terminal OH can lean over to bridge two Hf at almost no change of energy, so an adsorbate can move it. On the like face of ZrO₂ every OH is bridging.", "search": "Basin hopping with short anneals, on the learned potentials PET-MAD-XS and PET-MAD-S (1.6), which have no spin, tried 4,733 structures, with the added atoms on the surface, in its bonds and beneath it. The lowest structures on like materials and with other added elements were also tried here, first on a learned potential. The surface's own atoms could move, but none was added or lost beyond the exchange, which fixes only the net composition. A structure didn't count if a molecule had come off (but for a hydride that hydrogen bonds hold), if two like added atoms had bonded, if one lay among the held atoms, or if it stood over 6 Å above the starting top. DFT calculated 16 of them and relaxed 16, with PET-MAD-S choosing the optimiser's steps. The lowest in this cell needn't be the real surface's form, nor one that it can reach.", "known_errors": "This surface's values haven't been checked against measurements. On elemental metals, r²SCAN+rVV10 overbound 14 measured adatoms by a mean 12% of their bonds (0.41 eV), and RPBE erred by 5%. Against nine measured enthalpies of reactions among main-group gases, the bare electronic energies were off by a mean 2% (0.16 eV) in r²SCAN+rVV10, 8% in RPBE, 5% in rev-vdW-DF2 and 2% in HSE06. Against four of tungsten's fluorides, which also lack spin–orbit coupling, r²SCAN+rVV10 overbound by a mean 7% (0.9 eV). Removal energies haven't been checked against measurements, and aren't etch rates. They can jump by several eV between coverages, with how well the hole heals. Of about 1,600 whose remaining atoms another calculation also reached, a fifth were over 10% lower with the rest in its lowest known form. RPBE's removal energies can be far below the others'. In one test each on Si, TiN and HfO₂, relaxing the slabs in RPBE at its own volume raised them by 1, 5 and 19% (up to 0.65 eV), which closed under a fifth of that difference. A second search, twice as hard and from another seed, ended over 0.05 eV a cell above or below the first in 3 of 78 plain overlayers, and in 33 of 76 rebuilt layers. Those 33 differed by a median 3% of the mean reaction energy (0.04 eV), and four by over 10%. On the same structures and one k-point, VASP differed from our DFT code by a mean 0.7% in both 173 reaction energies (0.01 eV) and 100 removal energies (0.03 eV).", "lowest_structure_in_r²SCAN+rVV10": "The added atoms lie on the surface, and break none of its back bonds.", "reaction_energies_eV (negative is downhill)": [{"reaction": "OH(surface) + HF(g) → F(surface) + H₂O(g)", "mean_from_the_starting_surface": {"r²SCAN+rVV10": -0.6, "RPBE": -0.65, "rev-vdW-DF2": -0.53, "HSE06": -0.62}, "methods_on_its_sign": "they agree"}, {"reaction": "OH(surface) + 1/2 F₂(g) → F(surface) + 1/2 O₂(g) + 1/2 H₂(g)", "mean_from_the_starting_surface": {"r²SCAN+rVV10": -0.92, "RPBE": -0.99, "rev-vdW-DF2": -0.81, "HSE06": -0.91}, "methods_on_its_sign": "they agree"}], "the_modified_layer": {"about": "All in r²SCAN+rVV10, as means over each group. For the surface's own atoms, two numbers are the values before and after the modification. Bonds are judged by distance. A back bond joins two of the starting surface's atoms, other than H and terminal groups, and counts as broken once it's 25% longer or another atom has gone into it. ICOHP (more negative for a stronger covalent bond, and not a bond energy) and the bond order ICOBI come from our DFT code's own, still provisional projection, and compare only between bonds of the same elements. Bader's charges are left out where their basins are in doubt. Löwdin's depend on the projection, and show only trends.", "added_atoms": [{"atoms": "1 F, bonded to 1 Hf", "height_over_those_Å": 1.86, "Bader_charge_e": -0.74, "Löwdin_charge_e": -0.49, "F–Hf": {"length_Å": 1.948, "ICOHP_eV": -6.42, "ICOBI": 0.75}}], "lowest_and_highest_added_atom_over_the_starting_top_Å": [-0.16, -0.16], "mean_distance_to_the_nearest_like_added_atom_Å": {"F": 11.87}, "the_surface's_atoms": [{"atoms": "1 Hf, bonded to 1 F of the added atoms", "rise_Å": 0.23, "Bader_charge_e": [2.72, 2.78], "change_of_Löwdin_charge_e": 0.03, "back_bonds_an_atom": {"before": 6.0, "kept": 6.0}, "kept_back_bonds": {"to": "O", "length_Å": [2.113, 2.185], "ICOHP_eV": [-4.87, -4.05], "ICOBI": [0.6, 0.483]}}], "broken_back_bonds_in_the_cell": 0}, "levels_eV": {"about": "The edges are the highest filled and lowest empty levels on the mesh, from the vacuum over the top face. The whole slab's are often states of its untreated back, so the upper half's take only levels with a third or more of their weight above about the starting slab's middle, and can jump by 1 eV or more as a level crosses that share. They are a thin slab's, which may be surface states, and aren't the bulk's ionisation energy or electron affinity.", "edges": {"r²SCAN+rVV10": {"before": {"whole_slab": [-7.01, -2.14], "upper_half": [-7.01, -2.14]}, "after": {"whole_slab": [-6.78, -2.1], "upper_half": [-6.78, -2.02]}}, "HSE06": {"before": {"whole_slab": [-7.74, -1.76], "upper_half": [-7.74, -1.76]}, "after": {"whole_slab": [-7.51, -1.7], "upper_half": [-7.51, -1.62]}}}, "rise_of_the_vacuum_level_over_the_held_atoms'_potential": {"r²SCAN+rVV10": -0.04, "RPBE": -0.05, "rev-vdW-DF2": -0.04, "HSE06": -0.03}}, "other_structures": {"others_that_r²SCAN+rVV10_relaxed_to_within_0.01_to_0.2_eV_a_cell": 8}, "structure": {"about": "Relaxed in r²SCAN+rVV10, in Cartesian Å, and without its 81 deepest atoms.", "cell": [[11.87, 0.0, 0.0], [-4.945, 11.033, 0.0], [0.0, 0.0, 31.0]], "added": ["F 10.04 3.35 13.13"], "others": ["H 8.11 1.46 13.30", "H 0.44 2.29 12.99", "H 2.57 7.47 12.88", "H 6.42 5.53 12.82", "O 7.34 1.36 12.72", "H 1.59 10.77 12.51", "O 3.01 6.73 12.46", "O 6.58 6.23 12.18", "O 1.07 10.04 12.10", "O 0.53 2.64 12.10", "O 3.28 1.61 11.58", "O 3.92 9.09 11.54", "O -2.37 5.44 11.50", "O -1.74 8.95 11.48", "Hf -1.28 3.54 11.27", "O 9.68 1.48 11.27", "Hf 4.89 7.14 11.21", "O 4.10 5.11 11.18", "O 0.10 5.16 11.14", "O 6.36 8.72 11.11", "Hf -0.60 10.83 11.05", "O 0.29 0.07 10.99", "O 6.51 3.74 10.99", "O 0.88 7.51 10.87", "Hf -1.11 6.92 10.83", "Hf 5.18 10.57 10.82", "Hf 7.63 1.91 10.80", "Hf 4.51 3.15 10.78", "Hf 2.06 5.70 10.76", "O 5.62 1.33 10.72", "Hf -3.63 9.30 10.60", "Hf 7.70 5.36 10.50", "Hf 1.48 1.70 10.49", "Hf 2.15 9.07 10.46", "O 2.40 3.65 10.10", "O -3.20 7.35 10.04", "O 3.05 11.00 10.04", "O 8.82 3.55 9.97", "O -2.38 10.90 9.86", "O 3.25 7.26 9.85", "O -0.23 2.62 9.64", "O 5.99 6.34 9.62", "O 0.33 9.88 9.57"]}, "run_times": ["r²SCAN+rVV10 relaxation of the starting surface in our DFT code, with other functionals' single points (126 atoms): 916 s on 16 vCPUs (AMD EPYC).", "r²SCAN+rVV10 relaxations of a gas in our DFT code, with other functionals' single points, 5 runs (2 to 3 atoms): 29 to 1,851 s each on 8 vCPUs (AMD EPYC).", "r²SCAN+rVV10 relaxations with the treatment undone, in our DFT code (126 atoms): 489 s on 16 vCPUs (AMD EPYC).", "HSE06 single points in our DFT code, from r²SCAN+rVV10's states (126 atoms): 82 s on one H100.", "basin hopping on the learned potentials PET-MAD-XS and PET-MAD-S (1.6), 2 runs (125 atoms): 1,541 to 1,751 s each on 16 vCPUs (AMD EPYC).", "r²SCAN+rVV10 relaxations of a coverage's candidates in our DFT code, with other functionals' single points (125 atoms): 2,877 s on 16 vCPUs (AMD EPYC).", "relaxations with a learned potential, and not DFT, 2 runs (125 atoms): 2 s each on one shared H100.", "a look for atoms to remove, on the learned potential PET-MAD-S (1.6): 1 s on 16 vCPUs (AMD EPYC).", "HSE06 single points in our DFT code, from r²SCAN+rVV10's states (125 atoms): 76 s on one H200."]}